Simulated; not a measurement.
{"formula": "RbLiPaCl6", "space_group": "P-31c", "property": "relaxed structure and formation energy", "method": {"name": "r²SCAN+rVV10", "program": "dft", "known_error": "On compounds of Pa to Cm in our tests, with or without rVV10, it missed over 50 measured formation enthalpies by 0.07 to 0.08 eV per atom and 147 volumes by 2.2% on average. Its competing phases and elements may have used any of our builds. Put on one zero, their energies agreed within 0.13 meV per atom in nine of ten, but about one magnetic run in fifty ended in another state."}, "notes": ["A learned potential took the relaxation's first steps, and DFT finished it. No distortion of lower symmetry was looked for, except any that an order of spins or orbitals brings, so the crystal may be unstable against one.", "The values with spin–orbit coupling rest on a further run, with no atom moved and the spins started along c. All the others leave it out. With Pa to Cm we haven't tested the coupling's effect on the formation energy against measurement, and it can differ much between functionals and between programs.", "The hull is built from a list of measured and predicted phases of these elements, in the same method. Most of those were relaxed by a learned potential and then loosely by DFT, which in a few left the potential's cell as it was.", "In our tests the cohesive energies of Th to Cm missed by up to 1 eV per atom.", "The formation energy is relative to bcc Rb, bcc Li, tetragonal Pa and Cl₂ molecules.", "Our list of phases has no other structure of this formula, so none was compared.", "Few compounds of Pa have been made, so a missing competing phase is likelier than usual.", "A partly filled 5f shell has several states in r²SCAN, and a calculation can end in one that is up to 0.1 eV per atom above the lowest, with another gap and another ranking of the magnetic orders.", "The moments on protactinium are the spins alone, without the orbital moment, which opposes the spin and is usually as large or larger. The real moments on protactinium, and their order, may be quite different, or they may vanish.", "Protactinium has no stable isotope, so this crystal is radioactive.", "With spin–orbit coupling a gap in r²SCAN+rVV10 is usually too narrow, so it needn't be nearer the real one than the gap without.", "r²SCAN+rVV10 can choose the wrong magnetic order, or give one to a crystal that really has none."], "caution": "Some of these results are doubtful; see the notes after them.", "structure": {"cell": {"a": 6.743, "c": 14.325}, "sites": [["Rb", "2b", 0, 0, 0], ["Li", "2c", "1/3", "2/3", 0.25], ["Pa", "2d", "2/3", "1/3", 0.25], ["Cl", "12i", 0.0082, 0.3714, 0.1451]], "relaxed_in": "r²SCAN+rVV10", "before_relaxation": {"source": "a calculated one from the Alexandria database", "space_group": "P-31c", "cell": {"a": 6.885, "c": 14.772}, "sites": [["Rb", "2b", 0, 0, 0], ["Li", "2c", "1/3", "2/3", 0.25], ["Pa", "2d", "2/3", "1/3", 0.25], ["Cl", "12i", 0.0023, 0.371, 0.1479]]}}, "values": {"formation_energy_eV_per_atom": -2.272, "energy_above_hull_meV_per_atom": 22, "cohesive_energy_eV_per_atom": 4.18, "band_gap_eV": 1.35, "gap_is_direct": true, "least_direct_gap_eV": 1.35, "density_g_per_cm3": 3.16, "volume_Å3_per_atom": 31.33, "magnetic_order": "ferromagnetic", "kind_of_order_is_decided_in_this_method": false, "net_moment_μB_per_formula_unit": 1.0, "formation_energy_with_spin_orbit_eV_per_atom": -2.27, "band_gap_with_spin_orbit_eV": 1.07, "dimensions_of_bonding": 3, "is_polar": false, "nearest_neighbours_Å": {"Li–Cl": 2.58, "Pa–Cl": 2.65, "Rb–Cl": 3.23}, "neighbours": {"Rb": "6 Cl at 3.23 Å [RbCl₆ octahedron, angles 83 to 97°]", "Li": "6 Cl at 2.58 Å [LiCl₆ octahedron, angles 85 to 96°]", "Pa": "6 Cl at 2.65 Å [PaCl₆ octahedron, angles 82 to 96°]", "Cl": "1 Li at 2.58 Å, 1 Pa at 2.65 Å and 1 Rb at 3.23 Å"}, "shortest_distances_of_other_pairs_Å": {"Li–Pa": 3.89}, "lowest_mixture_of_other_formulas": [{"formula": "Rb2PaCl6", "space_group": "P6_3mc", "share_of_atoms": 0.5, "formation_energy_eV_per_atom": -2.368, "structure_is_by_analogy": true}, {"formula": "PaCl4", "space_group": "I4_1/amd", "share_of_atoms": 0.278, "formation_energy_eV_per_atom": -2.295, "structure_is_from": "the Materials Project"}, {"formula": "LiCl", "space_group": "Fm-3m", "share_of_atoms": 0.222, "formation_energy_eV_per_atom": -2.126, "structure_is_from": "the Materials Project"}], "energy_above_that_mixture_meV_per_atom": 22}, "notes_on_the_results": {"notes": ["The lowest orders that were compared lie within 1 meV per magnetic atom of each other, so in this method the crystal would order only below about 10 K, if at all, unless other pairs of spins couple more strongly.", "Through its 6 Cl, Li shares edges with 3 Pa. Through its 6 Cl, Pa shares edges with 3 Li. That count leaves out Rb.", "The relaxed crystal is itself among the listed phases, one from Alexandria.", "The magnetic order is undecided, since the lowest states are too close to rank with confidence.", "The band gap is direct, at M. Both edges of the gap belong to the majority spin. The conduction bands are as low at a point near k = (0.5, −0.22, 0.11), to within 0.01 eV. r²SCAN puts the filled 5f levels of protactinium too high and the empty ones too low, so the real gap may be much wider than r²SCAN's, as it was by 1.5 to 2 eV in our tests of three dioxides. Here k is in the reciprocal axes of the conventional cell."]}, "run_times": {"relaxation_and_ground_state": ["The learned potential PET-MAD, first guess at the structure, which DFT may not use (18 atoms): 9 s on 4 vCPUs (AMD EPYC).", "r²SCAN+rVV10 single point, 7 runs (spin-polarised): from 5 s (18 atoms, 32 k-points) to 16 s (18 atoms, 75 k-points) on 16 vCPUs, summing to 75 s.", "r²SCAN+rVV10 single point, 5 runs (18 atoms, light settings): from 11 s (12 k-points) to 24 s (12 k-points, spin-polarised) on 4 vCPUs (Intel Xeon), summing to 95 s.", "r²SCAN+rVV10 relaxation (18 atoms, 32 k-points, spin-polarised, 6 steps): 23 s on 16 vCPUs (Intel Xeon).", "r²SCAN+rVV10 single point with band energies, 3 runs (18 atoms, spin-polarised): from 6 s (12 k-points, bands at 12 k-points) to 32 s (75 k-points, bands at 30 k-points) on 16 vCPUs, summing to 64 s.", "r²SCAN+rVV10+SOC single point with band energies, 2 runs (18 atoms, 12 k-points): 12 s (bands at 12 k-points) and 30 s (with a search for the band edges over many further k-points) on 16 vCPUs.", "Together these used 61 vCPU-minutes."]}}